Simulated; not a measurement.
{"formula": "CuHg2BS4", "space_group": "I-4", "property": "point defect", "of": {"defect": "Cu vacancy"}, "method": {"name": "r²SCAN supercell at one k-point, searched from several starting structures in PBEsol, corrected for its size, and set against HSE06's band edges", "program": "VASP 6.6.1, with our DFT code for the band edges and the permittivity, and pydefect 0.10.1 for the correction"}, "notes": ["The remaining notes are on the crystal's structure and ground state.", "r²SCAN puts Cu's and Ag's filled d levels too high, so such a compound's gap is typically 0.6 to 1.1 eV too narrow, and can close."], "caution": "Some of these results are doubtful; see the notes after them.", "values": {"host_band_gap_eV": 1.25, "stable_charges": [0, -1], "transition_levels": [{"charges": "0/-1", "above_valence_band_eV": 0.03, "below_conduction_band_eV": 1.23, "kind": "shallow acceptor"}], "formation_energy_with_fermi_level_at_valence_band_top_eV": {"+1": 1.45, "0": 0.89, "-1": 0.92}, "formation_energy_with_fermi_level_in_mid_gap_eV": 0.29, "growth_for_these_energies": {"favours_the_defect": "most", "chemical_potentials_from_elements_at_0_K_eV": {"Cu": -0.35}, "in_equilibrium_with": ["the phases into which the crystal would decompose, in its place", "solid CuBS₂ from the Materials Project", "solid B₂S₃ from our own calculations", "solid Cu₃BS₄ from Alexandria"]}, "opposite_growth": {"chemical_potentials_from_elements_at_0_K_eV": {"Cu": -0.23}, "in_equilibrium_with": ["the phases into which the crystal would decompose, in its place", "elemental Hg", "solid HgS from the Materials Project", "solid CuBS₂ from the Materials Project", "solid Cu₃BS₄ from Alexandria"], "adds_to_formation_energy_eV": 0.12}}, "structure": {"cell": {"a": 5.493, "c": 10.195}, "sites": [["Cu", "2a", 0, 0, 0], ["Hg", "2b", 0, 0, 0.5], ["Hg", "2c", 0, 0.5, 0.25], ["B", "2d", 0, 0.5, 0.75], ["S", "8g", 0.1786, 0.2794, 0.8638]], "relaxed_in": "r²SCAN", "starting_structure": "a calculated one from the Alexandria database"}, "ground_state": {"method": "r²SCAN", "program": "our DFT code", "energy_above_hull_meV_per_atom": 34, "magnetic_order": "none"}, "notes_on_the_results": {"notes": ["Charges from +1 to −1 were calculated, in a supercell of 48 atoms whose images lie 10.1 Å apart. There, at one mean-value k-point, away from Γ, VASP relaxed seven defect structures with PBEsol, and then, with r²SCAN, the best at each charge that the defect held. A relaxation stops, often at its first step in the second functional, once it is predicted to gain under 4 meV more in the first or 8 meV in the second, and that gain is counted. One that runs out of steps may have up to 50 meV left. The size correction (after Kumagai and Oba) uses a static permittivity of 17.2 to 19.8 by axis, from our DFT code's perturbation theory with r²SCAN. That functional gives this crystal a direct gap of only 0.44 eV, so the permittivity is a rough one, from a coarse k-mesh that avoids the points of high symmetry.", "Aligned by the mean electrostatic potential, HSE06's valence-band top lies 0.59 eV below r²SCAN's, and its conduction-band bottom 0.21 eV above r²SCAN's, whose gap is 0.45 eV with the supercell's settings. These values leave out spin–orbit coupling, which hardly changes the ground state's gap. Unless it is said below, a deep level stays put while those edges move, so its depth changes by that edge's shift.", "The level (0/−1) is shallow: no deeper state of its hole was found by a search that began in PBEsol, and a hydrogen-like model with a calculated band mass of 0.63 free-electron masses binds it by roughly 0.026 eV. No positive state was found to be stable in the gap (though the crossing (+1/−1) lies only 0.27 eV inside the valence band).", "At a charge of −1, its 4 nearest S (at first 2.29 Å away) move about 0.05 Å inwards.", "At a charge of +1 it or the atoms near it can rearrange, but the best such structure that was found misses being stable by 0.56 eV where it comes nearest: its 4 nearest S (at first 2.29 Å away) move by up to 0.5 Å inwards, and two S have formed a bond of 2.13 Å.", "These energies put the crystal 34 meV per atom above its competing phases of other formulas, so it is taken as level with them, which narrows the chemical potentials' range or fixes them.", "With the Fermi level less than 0.34 eV below the conduction-band bottom its energy is below zero, so it would form until it had pushed the Fermi level back."], "on_the_method": {"known_error": "This sort of defect wasn't checked systematically, but donors' levels deeper than 0.1 eV were 0.4 eV from measured ones on average, and anion vacancies' 0.6 eV; formation energies were 0.5 eV off for Schottky and Frenkel pairs, nearly all in halides, and a like calculation of neutral oxygen vacancies was 0.8 eV off."}}, "run_times": {"this_property": ["Our DFT code, HSE06 single point with band energies (8 atoms, 5×5×5 k-mesh, bands at 2 k-points): 1.9 min on 16 vCPUs (Intel Xeon).", "Our DFT code, r²SCAN single point with band energies (8 atoms, 128 k-points, bands at 4 k-points): 4 s on 4 vCPUs (AMD EPYC 9R45).", "Our DFT code, r²SCAN DFPT permittivity and Born charges with their ground state (8 atoms, 4×4×4 k-mesh): 3.5 min on 4 vCPUs (AMD EPYC 9R14).", "Our DFT code, r²SCAN DFPT Γ-point phonons with their ground state (8 atoms, 4×4×4 k-mesh): 15 min on 4 vCPUs (AMD EPYC 9R45).", "pydefect, finite-size charge corrections, 6 runs: 2 to 3 s each on 4 vCPUs, summing to 13 s.", "Its runs, timed or not, include those on the perfect crystal, and any on an element, but not those behind its hull of competing phases."]}}